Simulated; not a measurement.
{"formula": "La2FeIrSi4", "space_group": "Amm2", "property": "magnetic ground state among collinear orders", "method": {"name": "r²SCAN", "program": "dft", "known_error": "On metals of V to Ni other than oxides and halides in our tests, it told rightly whether a magnet has a net moment or is an antiferromagnet in 82 of 96, made strong magnets' net moments 14% too large on average, and gave moments to 13 of 22 that have no magnetic order. Its competing phases and elements may have used any of our builds. Put on one zero, their energies agreed within 0.13 meV per atom in nine of ten, but about one magnetic run in fifty ended in another state."}, "notes": ["The moments are spins alone, and a site's is that within a sphere whose radius is about 0.4 of its atom's shortest bond.", "A label such as Si2 counts that element's sites, in the structure's order.", "The values with spin–orbit coupling rest on a further run, with no atom moved and the spins started along c. All the others leave it out.", "r²SCAN puts the magnetic metals Cr, Fe and Co too low in energy beside many of their compounds, so one that has been made can seem unstable, most of all where that element is among its competing phases.", "Plain r²SCAN's moments in the antiferromagnetic metals that we tested were about right where the measured ones are large, but 1 to 2 μB too high where those are about 2 μB or less. Plain r²SCAN also gives moments, small or large, to many metals that have no magnetic order."], "caution": "Some of these results are doubtful; see the notes after them.", "values": {"magnetic_order": "antiferromagnetic", "kind_of_order_is_decided_in_this_method": true, "net_moment_μB_per_formula_unit": 0.0, "site_moments_μB": {"Fe": [1.65, -1.65], "Si2": [0.04, -0.04]}, "with_spin_orbit": {"sizes_of_spin_moments_μB": {"Fe": 1.69}}, "without_it_on_the_same_k_points": {"sizes_of_spin_moments_μB": {"Fe": 1.65}}, "list_of_orders": [{"order": "the ground state's order (spins opposed in all of the Fe–Fe pairs at 4.08 Å, none at 4.21 Å and none at 8.89 Å)", "energy_meV_per_magnetic_atom": -31}, {"order": "spins opposed in all of the Fe–Fe pairs at 4.08 Å, none at 4.21 Å and half at 8.89 Å (1.3 μB on Fe)", "energy_meV_per_magnetic_atom": -26}, {"order": "spins opposed in all of the Fe–Fe pairs at 4.08 Å, none at 4.21 Å and all at 8.89 Å (1.3 μB on Fe)", "energy_meV_per_magnetic_atom": -20}, {"order": "spins opposed in none of the Fe–Fe pairs at 4.08 Å, all at 4.21 Å and half at 8.89 Å (1.1 μB on Fe)", "energy_meV_per_magnetic_atom": -13.4}, {"order": "no moments", "energy_meV_per_magnetic_atom": 0}]}, "structure": {"cell": {"a": 4.078, "b": 4.237, "c": 17.31}, "sites": [["La", "2a", 0, 0, 0], ["La", "2b", 0.5, 0, 0.2067], ["Fe", "2a", 0, 0, 0.3521], ["Ir", "2b", 0.5, 0, 0.8535], ["Si", "2a", 0, 0, 0.6395], ["Si", "2a", 0, 0, 0.786], ["Si", "2b", 0.5, 0, 0.4184], ["Si", "2b", 0.5, 0, 0.5652]], "relaxed_in": "r²SCAN", "starting_structure": "a calculated one from the Open Quantum Materials Database"}, "ground_state": {"method": "r²SCAN", "program": "dft", "energy_above_hull_meV_per_atom": 30}, "notes_on_the_results": {"notes": ["By their coarse meshes of k-points, the list's energies can be several meV off.", "Spins are opposed in all of the Fe–Fe pairs at 4.08 Å and in none at 4.24 Å. The spins form alternating (100) layers, 4.1 Å apart. Only some starts reach its moments, and DFT often gives such a metal moments that the real one lacks, so this one's may not be real.", "This is the lowest state found from 14 collinear starts. The list's distances and energies, per Fe, are from rougher runs with fewer k-points, on the structure relaxed from parallel spins. With the two compared states relaxed and with the full k-points, this state lies 47 meV per Fe below the state without moments. The list leaves out further states, from +55 up."]}}